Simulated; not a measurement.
{"formula": "Ca3ZnO4", "space_group": "Cmmm", "property": "band gap under pressure", "method": {"name": "r²SCAN, from cells of slightly less and more volume with the shape and atoms relaxed, at 0 K", "program": "dft", "known_error": "In our tests of r²SCAN on nine mostly stiff crystals without moments, the gap's dE/d ln V was on average 1.0 eV from the measured one and its dE/dP 7 meV per GPa, though a soft crystal's error per GPa can be many times that."}, "notes": ["The remaining notes are on the crystal's structure and ground state.", "The gap in r²SCAN is typically 20 to 30% too narrow, by our tests."], "values": {"gap_slope_with_pressure_meV_per_GPa": 56.1, "gap_slope_with_log_volume_eV": -7.1, "least_direct_gap_slope_with_log_volume_eV": -7.84, "hydrostatic_bulk_modulus_GPa": 127}, "structure": {"cell": {"a": 6.558, "b": 9.385, "c": 3.303}, "sites": [["Ca", "2a", 0, 0, 0], ["Ca", "4f", 0.25, 0.25, 0.5], ["Zn", "2b", 0.5, 0, 0], ["O", "4h", 0.2649, 0, 0.5], ["O", "4i", 0, 0.2513, 0]], "relaxed_in": "r²SCAN", "starting_structure": "a calculated one from the Alexandria database"}, "ground_state": {"method": "r²SCAN", "program": "dft", "energy_above_hull_meV_per_atom": 87, "band_gap_eV": 3.68, "magnetic_order": "none"}, "notes_on_the_results": {"notes": ["With 2% less and more volume (steps of 0.02 in ln V), and the shape and atoms relaxed, the pressure changes by +2.66 and −2.41 GPa, which is a bulk modulus of 127 GPa. Each 1% of volume changes a by 0.30%, b by 0.45% and c by 0.25%.", "The r²SCAN gap changes by +143 meV when squeezed and by −141 meV when stretched, so dE/d ln V is −7.10 eV and dE/dP is 56.1 meV per GPa.", "The least direct gap changes by +159 meV when squeezed and by −155 meV when stretched, so its dE/d ln V is −7.84 eV and its dE/dP is 61.9 meV per GPa."]}, "run_times": {"this_property": ["r²SCAN relaxation in a fixed cell, 6 runs (8 atoms, 384 k-points): from 6 s (1 step) to 9 s (4 steps) on 16 vCPUs (AMD EPYC), summing to 48 s.", "r²SCAN single point with band energies, 3 runs (8 atoms, 96 k-points): from 9 s (bands at 66 k-points) to 11 s (bands at 81 k-points) on 4 vCPUs (AMD EPYC), summing to 29 s.", "Together these used 15 vCPU-minutes."]}}